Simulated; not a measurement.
{"formula": "Pa2PuO6", "space_group": "P-3m1", "property": "magnetic ground state among collinear orders", "method": {"name": "r²SCAN", "program": "dft", "known_error": "On compounds of Ce, Yb and the actinides in our tests, it told rightly whether a magnet has a net moment or is an antiferromagnet in 29 of 41, and gave moments to 30 of 43 that have no magnetic order."}, "notes": ["The moments are spins alone, and a site's is that within a sphere whose radius is about 0.4 of its atom's shortest bond.", "A label such as O2 counts that element's sites, in the structure's order.", "The values with spin–orbit coupling rest on a further run, with no atom moved and the spins started along c. All the others leave it out. A small change in an actinide's spin doesn't show that the coupling matters little.", "The polarisation is averaged over about 0.1 eV.", "Few compounds of Pa have been made, so a missing competing phase is likelier than usual.", "A partly filled 5f shell has several states in r²SCAN, and a calculation can end in one that is up to 0.1 eV per atom above the lowest, with another gap and another ranking of the magnetic orders.", "The moments on protactinium and plutonium are the spins alone, without the orbital moment, which opposes the spin and is usually as large or larger. The real moments on protactinium and plutonium, and their order, may be quite different, or they may vanish. With five 5f electrons plutonium's real moment is about 1 μB at most, and with six it is zero, so a larger spin here doesn't mean a larger real moment.", "r²SCAN can give a metal moments that are too large, or that the real one lacks, and can choose the wrong order."], "caution": "Some of these results are doubtful; see the notes after them.", "structure": {"cell": {"a": 3.884, "c": 9.375}, "sites": [["Pa", "2d", "1/3", "2/3", 0.3312], ["Pu", "1a", 0, 0, 0], ["O", "2c", 0, 0, 0.2652], ["O", "2d", "1/3", "2/3", 0.0983], ["O", "2d", "1/3", "2/3", 0.5819]], "relaxed_in": "r²SCAN", "starting_structure": "a calculated one from the Alexandria database"}, "values": {"magnetic_order": "ferromagnetic", "kind_of_order_is_decided_in_this_method": false, "net_moment_μB_per_formula_unit": 6.0, "magnetisation_T": 0.57, "site_moments_μB": {"Pa": 0.39, "Pu": 4.43, "O2": -0.03}, "spin_polarisation_at_fermi_level_percent": 100, "whole_band_gap_of_the_insulating_spin_eV": 4.13, "with_spin_orbit": {"sizes_of_spin_moments_μB": {"Pa": 0.32, "Pu": 4.25}, "net_spin_moment_μB_per_formula_unit": 5.67}, "without_it_on_the_same_k_points": {"sizes_of_spin_moments_μB": {"Pa": 0.39, "Pu": 4.43}, "net_spin_moment_μB_per_formula_unit": 6.0}, "list_of_orders_from_another_structure_or_filling": [{"order": "parallel spins", "energy_meV_per_magnetic_atom": 0}, {"order": "spins opposed in none of the Pa–Pu pairs at 3.82 Å, none of the Pu–Pu pairs at 3.87 Å and half of the Pa–Pa pairs at 3.87 Å", "energy_meV_per_magnetic_atom": 4.2}, {"order": "spins opposed in half of the Pa–Pu pairs at 3.82 Å, all of the Pu–Pu pairs at 3.87 Å and none of the Pa–Pa pairs at 3.87 Å", "energy_meV_per_magnetic_atom": 6.1}]}, "ground_state": {"method": "r²SCAN", "program": "dft", "energy_above_hull_meV_per_atom": 3}, "notes_on_the_results": {"notes": ["By their coarse meshes of k-points, the list's energies can be several meV off.", "The runs in the list of orders had another structure, spin state or filling of the orbitals than the ground state, so their energies don't measure the coupling of its spins.", "The magnetic order is undecided, since the lowest states are too close to rank with confidence. One of them has opposed spins and no net moment, and the values are for another.", "This is the lowest state found from 24 collinear starts. The list's distances and energies, per Pa or Pu atom, are from rougher runs with fewer k-points, on one structure close to the final one. With the two compared states relaxed and with the full k-points, the best other state lies 3.7 meV per Pa or Pu atom higher. The list leaves out further states, from +8.0 up.", "Parallel spins gain 23 meV per Pa or Pu atom on leaving the crystal's symmetry, under which the electrons share a degenerate level's orbitals equally. That comes from filling some of those orbitals rather than others, together with the distortion, and mostly from the filling if the atoms hardly move.", "Spin–orbit coupling, which the search of orders leaves out, splits an f shell's levels by itself, so the real crystal may gain nothing by distorting.", "A distortion to a lower symmetry strains the crystal by up to 0.4%, which is averaged out in the structure that is given.", "It is a half-metal, with its gap in the minority spin. r²SCAN puts the filled 5f levels of protactinium and plutonium too high and the empty ones too low, which can close a gap, and then makes its magnetic order and spin polarisation unreliable. Such salts are usually insulators, so the real crystal may well have a gap."]}}